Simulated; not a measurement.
{"material": "A free film of polar orthorhombic (Pca2₁) Hf0.5Zr0.5O2 with (011) faces, 8 layers of cations thick, at its crystal's own lattice, with 4 × (H2O taken up) on each face of the cell", "series": ["A free film of polar orthorhombic (Pca2₁) Hf0.5Zr0.5O2 with (011) faces, 8 layers of cations thick, at its crystal's own lattice, with both faces ended alike. What changes is the ending.", "A free film of a compound in the phase polar orthorhombic (Pca2₁) with (011) faces, 8 layers of cations thick, at its crystal's own lattice, with 4 × (H2O taken up) on each face of the cell. What changes is the compound.", "A free film of Hf0.5Zr0.5O2 with faces that come from the fluorite cube's {110}, 8 layers of cations thick, at its crystal's own lattice, with 4 × (H2O taken up) on each face of the cell. What changes is the phase and its face.", "A free film of polar orthorhombic (Pca2₁) Hf0.5Zr0.5O2 with (011) faces, 8 layers of cations thick, at its crystal's own lattice, with n × (H2O taken up) on each face of the cell. What changes is the number n.", "A free film of polar orthorhombic (Pca2₁) Hf0.5Zr0.5O2 with (011) faces, 8 layers of cations thick, at its crystal's own lattice, with 4 × (H2O taken up) on each face of the cell. What changes is what cancels the polarisation's bound charge."], "method": "Plane-wave PAW DFT in VASP 6.6.1, with static nuclei and a 600 eV cutoff, on a neutral periodic film of Hf8Zr8O40H16 with 14 Å of vacuum and a dipole correction. It was cut from the crystal's r²SCAN+rVV10 structure (indexed on a cell of 5.248, 5.039 and 5.061 Å at 90.0°, 90.2° and 90.0°), with a face of 5.248 × 7.142 Å at 89.9°. Hf and Zr fill alternate planes, which cross the film. Energies are on a 2×1 k-mesh that is shifted off Γ. Levels are on a 2×2 one with Γ, which can miss a band's edge, and so are HSE06's energies, as differences from r²SCAN+rVV10's. One-shot HSE06 is HSE06's energy and levels on r²SCAN+rVV10's orbitals, without self-consistency. There is no vibrational energy, substrate or electrode. The learned potential PET-MAD, with an electrostatic term of ours, relaxed 2010 arrangements of a face on 2 cuts of the crystal, with the inside held, and then 64 whole films. It also relaxed 2 starts made from the forms that like films take at another thickness or strain, in a smaller cell or in a like compound, or from its own with Hf and Zr exchanged. This film comes from such a start. With steps from PET-MAD, r²SCAN+rVV10 relaxed 8 structures, and this is the lowest that keeps the phase. The others ended +0.01, +0.05, +0.05, +0.06, +0.07, +0.10 and +0.13 eV from it. No larger cell was searched, and no other phase unless this film or a like one fell into it. Every atom was free, with no symmetry. The other functionals' values are single points on that structure and on its crystal's. By our own marks, a film keeps its phase if at most a twentieth of its middle layers' bonds break, as few are new, and as vectors they lie within 0.35 Å of the crystal's on average. A bond that moves by over 1.2 Å counts as broken.", "known_errors": ["r²SCAN+rVV10's adsorption energies of water, with no vibrations, against 10 heats measured on oxides' powders: 39% off on average (our mark is 25%), and 10 are too large in size; the changes between them are 59% off (mark 50%), and 26 of 33 go the right way. This missed our marks.", "r²SCAN+rVV10's adsorption energies of water and ammonia, with no vibrations, against 6 from thermal desorption off single faces of TiO2 and MgO: 24% off on average (our mark is 25%), and 5 are too large in size; the changes between them are 40% off (mark 50%), and 6 of 6 go the right way. This met our marks.", "r²SCAN+rVV10's surface energies with water, against 7 measured on powders: 62% off on average (our mark is 25%), and 0 are too large in size; the changes between them are 92% off (mark 50%), and 13 of 17 go the right way. This missed our marks.", "The crystals' ionisation energies in HSE06, one-shot or self-consistent, against 9 from photoemission on oxides and GaN: 7% off on average (our mark is 10%), and 3 are too large in size; the changes between them are 71% off (mark 50%), and 24 of 27 go the right way. This missed our marks.", "A search with twice the effort, from another seed, found a lower form, by over 0.02 J/m², in 3 of 34 films with an ending or moved ions that keep their phase. The largest gain was 0.09 J/m², or 8% of their mean surface energy.", "The records give the forms so found, but a film with no such start may have missed as much.", "With hydrogen on the faces, the levels depend on which of several nearly tied arrangements is lowest. In 33 of our first 94 watered films with several forms, those within 0.1 eV of each other differed by over 0.5 eV in the vacuum's step, and by up to 1.9 eV, or 30% of an ionisation energy.", "In PBEsol, Quantum ESPRESSO's energies for each area differ from VASP's by 1.1% on average, in 82 of our bare films.", "On average over the 306 of our bare Hf0.5Zr0.5O2 films that had both, one-shot HSE06 differs from self-consistent HSE06 by 0.2% in the energy for each area, +0.05 eV (+0.6%) in the ionisation energy and +0.13 eV (+2.4%) in the gap."], "doubts": ["Some of these results are doubtful; see the notes after them."], "thickness_at_the_crystal's_density_nm": 1.43, "r²SCAN+rVV10_phase": "Of the 81 bonds that its middle has as cut, it has broken 0, and it has made 1 new. As vectors they lie 0.16 Å from the crystal's. The coordination there is 6.5. So it keeps its phase.", "energies": {"about": "The film's energy over that of its crystal and the gases, for the area of its two faces, so it's their mean. The cell takes up 8 H2O, as free molecules at 0 K.", "excess_energy_J_per_m2": {"r²SCAN+rVV10": -0.31, "r²SCAN": -0.328, "PBEsol": -0.425, "LDA": -0.837, "one-shot HSE06": -0.201}, "the_compound's_usual_phase": "monoclinic (P2₁/c)", "the_film's_energy_over_that_phase's_crystal_and_the_gases_meV_per_cation": {"r²SCAN+rVV10": -51.9, "r²SCAN": -41.3, "PBEsol": -69.1, "LDA": -201.5, "one-shot HSE06": 7.3}, "its_own_crystal's_part_of_that_meV_per_cation": {"r²SCAN+rVV10": 38.7, "r²SCAN": 54.6, "PBEsol": 55.2, "LDA": 43.3, "one-shot HSE06": 66.1}, "coverage": "10.67 × (H2O taken up) per nm²", "energy_of_the_change_from_the_bare_film_eV": {"for": "each (H2O taken up)", "r²SCAN+rVV10": -1.371, "r²SCAN": -1.231, "PBEsol": -1.215, "LDA": -1.588, "one-shot HSE06": -1.074, "methods_agree_on_the_sign": "yes"}}, "r²SCAN+rVV10_stress": {"about": "The film's stress beyond its crystal's, as the mean of its two faces. It's positive where a face would shrink, and x is along the cell's first axis.", "excess_stress_N_per_m": {"xx": -1.36, "yy": -2.02, "xy": 0.03}}, "r²SCAN+rVV10_polarisation": {"the_crystal's_bound_charge_by_formal_charges": "0.91 e on each face of the cell (39 μC/cm²), positive on the bottom", "cations'_mean_shift_against_the_anions_along_x_y_and_the_normal_A": {"in_the_crystal": [0.016, 0.204, -0.203], "in_the_film's_middle": [0.016, 0.199, -0.064]}, "about_that_shift": "The film's is the crystal's, plus the mean change in each middle cation's offset from the centre of the 8 anions that are its nearest in the unstrained crystal.", "that_shift_in_the_middle_along_the_crystal's_as_percent_of_it": 65}, "levels_eV": {"the_top's_vacuum_over_the_bottom's": {"r²SCAN+rVV10": 1.02, "r²SCAN": 1.03, "PBEsol": 0.82, "LDA": 0.8}, "about_the_edges": "Against the vacuum beside each face. The film's own edges are its last filled and first empty levels, wherever in the film they lie. The crystal's edges are those of the bulk, placed by the mean potential at the middle layers' cations, so they leave out surface states and confinement.", "the_film's_own_edges": {"r²SCAN+rVV10": {"top": {"ionisation_energy": 6.02, "electron_affinity": 3.0}, "bottom": {"ionisation_energy": 5.0, "electron_affinity": 1.98}, "gap": 3.02}, "one-shot HSE06": {"top": {"ionisation_energy": 6.79, "electron_affinity": 2.51}, "bottom": {"ionisation_energy": 5.76, "electron_affinity": 1.48}, "gap": 4.28}}, "the_crystal's_edges": {"r²SCAN+rVV10": {"top": {"ionisation_energy": 6.78, "electron_affinity": 2.2}, "bottom": {"ionisation_energy": 5.75, "electron_affinity": 1.17}, "gap": 4.58}, "one-shot HSE06": {"top": {"ionisation_energy": 7.53, "electron_affinity": 1.73}, "bottom": {"ionisation_energy": 6.5, "electron_affinity": 0.71}, "gap": 5.79}}, "change_in_the_crystal's_ionisation_energy_from_the_bare_film_as_the_faces'_mean": {"r²SCAN+rVV10": 0.01, "one-shot HSE06": 0.02, "methods_agree_on_the_sign": "too close to tell"}}, "r²SCAN+rVV10_structure": {"about": "Coordinations are Hoppe's effective ones, with their weighted bond lengths. An anion's charge is Bader's, with its hydrogens'. A face's anions are those down to 1.2 Å under its outer layer of cations.", "space_group_within_0.05_A": "P1", "its_cut_leaves_two_like_faces": false, "the_crystal": {"coordination": 6.8, "bond_A": 2.139, "bader_charge_e": 2.67, "anions": ["4 O on 3 cations at 2.11 Å, -1.33 e", "4 O on 4 cations at 2.18 Å, -1.34 e"]}, "layers_of_cations_from_the_top": {"coordination": [6.6, 6.6, 6.5, 6.5, 6.5, 6.5, 6.8, 6.5], "bond_A": [2.123, 2.128, 2.128, 2.126, 2.124, 2.129, 2.137, 2.125], "bader_charge_e": [2.69, 2.67, 2.67, 2.67, 2.67, 2.67, 2.68, 2.67]}, "spacings_between_them_A": [1.792, 1.763, 1.811, 1.792, 1.803, 1.845, 1.637], "their_changes_from_the_crystal's_percent": [-0.1, -0.8, 0.9, 0.9, 0.5, 3.8, -8.8], "each_face's_anions_and_any_foreign_ones_inside": {"top": ["2 O on 3 cations at 2.07 Å, -1.28 e", "2 OH on 1 cation at 2.07 Å, -0.67 e", "2 OH on 2 cations at 2.16 Å, -0.70 e", "1 OH2 on 0 cations, -0.01 e", "1 OH2 on 1 cation at 2.25 Å, +0.02 e"], "bottom": ["2 O on 3 cations at 2.08 Å, -1.30 e", "2 OH on 1 cation at 2.11 Å, -0.70 e", "1 OH on 2 cations at 2.16 Å, -0.71 e", "1 OH on 3 cations at 2.26 Å, -0.69 e", "1 OH2 on 0 cations, +0.00 e", "1 OH2 on 1 cation at 2.36 Å, -0.00 e"]}, "cell_A": [[5.248, 0.0, 0.0], [0.018, 7.142, 0.0], [0.0, 0.0, 33.7]], "fractional_positions": {"H": "0.0269 0.6928 0.7917; 0.9959 0.5952 0.7500; 0.2329 0.8935 0.7380; 0.8313 0.8610 0.7331; 0.8033 0.3246 0.7324; 0.4688 0.9914 0.7170; 0.6568 0.7497 0.6853; 0.3055 0.6843 0.6793; 0.8210 0.4618 0.2780; 0.8375 0.0210 0.2596; 0.9916 0.6843 0.2403; 0.6361 0.5368 0.2332; 0.2381 0.5776 0.2268; 0.1378 0.1635 0.2240; 0.5689 0.2136 0.2213; 0.0522 0.9731 0.2083", "O": "0.0475 0.7144 0.7638; 0.8980 0.4290 0.7222; 0.2784 0.9977 0.7206; 0.7633 0.9329 0.7109; 0.1208 0.7083 0.6774; 0.6106 0.6496 0.6659; 0.2170 0.2471 0.6637; 0.7412 0.2007 0.6571; 0.3433 0.9595 0.6248; 0.8543 0.8944 0.6136; 0.2661 0.5029 0.6117; 0.7607 0.4663 0.6053; 0.1357 0.2204 0.5709; 0.6288 0.1472 0.5604; 0.2298 0.7511 0.5582; 0.7263 0.7122 0.5518; 0.3469 0.4671 0.5175; 0.8519 0.4054 0.5072; 0.2718 0.0028 0.5043; 0.7737 0.9660 0.4996; 0.1318 0.7198 0.4660; 0.6278 0.6549 0.4517; 0.2163 0.2521 0.4513; 0.7209 0.2148 0.4473; 0.3561 0.9685 0.4134; 0.8675 0.8995 0.3992; 0.2700 0.5065 0.3981; 0.7709 0.4660 0.3919; 0.1700 0.2288 0.3515; 0.6374 0.1374 0.3507; 0.2370 0.7633 0.3471; 0.7340 0.7222 0.3358; 0.3155 0.4920 0.3022; 0.8232 0.3735 0.3001; 0.2371 0.9952 0.2913; 0.7322 0.9947 0.2834; 0.7016 0.6470 0.2467; 0.4517 0.2812 0.2382; 0.1834 0.6994 0.2365; 0.9848 0.0934 0.2162", "Hf": "0.0267 0.9981 0.6664; 0.5253 0.7262 0.6066; 0.0290 0.4949 0.5600; 0.5280 0.2258 0.5050; 0.0249 0.9933 0.4528; 0.5348 0.7358 0.3950; 0.0316 0.5091 0.3474; 0.4606 0.2294 0.2993", "Zr": "0.9511 0.4540 0.6623; 0.4672 0.2386 0.6157; 0.9681 0.9786 0.5577; 0.4697 0.7445 0.5053; 0.9645 0.4808 0.4511; 0.4700 0.2467 0.4019; 0.9666 0.9856 0.3400; 0.4553 0.7572 0.2910"}}, "notes_on_the_results": {"doubts": ["By formal charges, the crystal's polarisation and any moved ions leave over 11 μC/cm² on each face. So its energy and stress include those of the field and the changed polarisation throughout it, and aren't its faces' own.", "The bare film that its change counts from lies on another cut of the crystal, so that change includes rearranging the film from one cut to the other.", "The bare film that its change counts from is only metastable, 0.35 J/m² over one that has left the phase, in r²SCAN+rVV10.", "Some of its molecules are on no cation, and can turn at little cost, so its levels and the vacuum's step are those of just one of many nearly tied arrangements."]}, "run_times": ["a crystal's r²SCAN+rVV10 relaxation in VASP, with steps from PET-MAD, 5 runs (12 to 24 atoms): 246 to 776 s each on 16 vCPUs (AMD EPYC, Intel Xeon).", "a search of the faces with the learned potential PET-MAD, 6 runs (48 to 72 atoms): 553 to 1,593 s each on 16 vCPUs (AMD EPYC, Intel Xeon).", "a film's r²SCAN+rVV10 relaxation in VASP, with steps from PET-MAD, 14 runs (48 to 72 atoms): 423 to 2,205 s each on 16 vCPUs (AMD EPYC, Intel Xeon).", "relaxations with the learned potential PET-MAD, 4 runs (48 to 72 atoms): 44 to 83 s each on 8 vCPUs (AMD EPYC, Intel Xeon).", "a film's single points in VASP, in r²SCAN+rVV10, r²SCAN, PBEsol and the LDA, with Bader's charges by critic2, 2 runs (48 to 72 atoms): 595 to 1,225 s each on 16 vCPUs (AMD EPYC, Intel Xeon).", "a film's one-shot HSE06 single point in VASP, after one in r²SCAN+rVV10, 2 runs (48 to 72 atoms): 780 to 1,092 s each on 16 vCPUs (AMD EPYC, Intel Xeon).", "a crystal's single points in VASP, in r²SCAN+rVV10, r²SCAN, PBEsol and the LDA, with Bader's charges by critic2 (12 atoms): 135 s on 8 vCPUs (AMD EPYC).", "a crystal's one-shot HSE06 single point in VASP, after one in r²SCAN+rVV10, 3 runs (12 atoms): 174 to 210 s each on 8 vCPUs (AMD EPYC).", "a crystal's single points in VASP, in r²SCAN+rVV10, r²SCAN, PBEsol and the LDA, with Bader's charges by critic2, 2 runs (12 atoms): 169 to 322 s each on 16 vCPUs (AMD EPYC).", "a film's HSE06 single point in VASP, after one in r²SCAN+rVV10 (48 atoms): 4,811 s on 32 vCPUs (AMD EPYC).", "a crystal's HSE06 single point in VASP, after one in r²SCAN+rVV10 (12 atoms): 1,441 s on 32 vCPUs (AMD EPYC).", "a molecule's r²SCAN+rVV10 relaxation in VASP, and its single points in the other functionals (3 atoms): 457 s on 16 vCPUs (AMD EPYC)."]}